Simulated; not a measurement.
{"formula": "LaAs2", "space_group": "Cmce", "property": "plasma frequency and Fermi velocity", "method": {"name": "r²SCAN+rVV10", "program": "The DFT code and BoltzTraP2 26.3.1", "known_error": "In our tests on 28 metals, its plasma frequencies missed the measured ones by 13% in the median and were mostly too high, most of all in the magnets Fe and FeSn, at 1.7 and 2.6 times the measured."}, "notes": ["BoltzTraP2 interpolated the bands from 16335 irreducible k-points. The sums over the Fermi surface are at 300 K, without spin–orbit coupling. The plasma frequency is Drude's, unscreened. All electrons are taken to have one mean free path λ, which isn't calculated. Correlations that make electrons heavier are left out."], "caution": "Some of these results are doubtful; see the notes after them.", "structure": {"cell": {"a": 5.875, "b": 5.718, "c": 17.74}, "sites": [["La", "8f", 0, 0.1251, 0.1109], ["As", "8e", 0.25, 0.3634, 0.25], ["As", "8f", 0, 0.1186, 0.444]], "relaxed_in": "r²SCAN+rVV10", "starting_structure": "a guess, made by putting other elements into another crystal's structure, and relaxing or resizing it with learned potentials"}, "values": {"plasma_frequency_eV": 4.56, "rms_fermi_velocity_1e5_m_per_s": 7.23, "resistivity_times_mean_free_path_1e-16_ohm_m2": 22.5, "lowest_plasma_frequency_eV": 0.75, "highest_plasma_frequency_eV": 6.12, "resistivity_times_mean_free_path_along_best_axis_1e-16_ohm_m2": 12.0, "resistivity_times_mean_free_path_along_worst_axis_1e-16_ohm_m2": 494}, "ground_state": {"method": "r²SCAN+rVV10", "program": "dft", "energy_above_hull_meV_per_atom": 65, "magnetic_order": "none"}, "notes_on_the_results": {"notes": ["The plasma frequency is 6.12 eV along a, 4.95 along b and 0.75 along c, with a root mean square of 4.56. On their own k-mesh, these sums have 0.38 states per eV and atom at the Fermi level.", "The resistivity times λ is 12.0 × 10⁻¹⁶ Ω m² along a, 20.6 along b and 494 along c, with a harmonic mean of 22.5.", "These figures aren't quite converged: between the two densest k-meshes that were used, the lowest, the middle and the highest plasma frequency differ by 0.00, 0.28 and 0.04 eV, and their root mean square by 3%.", "The remaining notes are on the crystal's structure and ground state.", "The crystal lies 65 meV per atom above another structure of this formula, one from the Materials Project in space group P2_1/c."]}, "run_times": {"this_property": ["r²SCAN+rVV10 single point with band energies, 26 runs (12 atoms, 196 k-points): from 9 s (bands at 62 k-points) to 2.3 min (bands at 1,634 k-points) on 16 vCPUs, summing to 25 min.", "BoltzTraP2, band interpolation and Boltzmann transport, 5 runs (12 atoms): from 7 s (7 bands, 62 irreducible k-points) to 37 s (8 bands, 2,180 irreducible k-points) on 4 vCPUs (Intel Xeon), summing to 67 s.", "BoltzTraP2, band interpolation and Boltzmann transport, 2 runs (12 atoms, 8 bands): 1.9 min (5,819 irreducible k-points) and 20 min (16,335 irreducible k-points) on 32 vCPUs (AMD EPYC).", "Together these used 18 vCPU-hours."]}}